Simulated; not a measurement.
{"formula": "CeSbOS2", "space_group": "P2_1/m", "property": "electric field gradients and quadrupole couplings", "method": {"name": "r²SCAN+rVV10", "program": "dft", "known_error": "In our tests on 74 crystals, none a known magnet or with a U, 83 quadrupole couplings lay typically 10% from the measured ones, but small ones can be far off, and in four salts with nearly degenerate d orbitals Fe's Mössbauer splittings were mostly 1.6 to 3 times too large."}, "notes": ["The gradients are for atoms at rest. Vzz is the tensor's principal value of largest size. A coupling is the size of eQVzz/h, for the isotope's tabulated quadrupole moment Q (Stone, IAEA, INDC(NDS)-0833, 2021). A site's number counts its element's sites in the structure's order.", "Spin–orbit coupling is left out, which can move the gradients at and beside Ce and Sb. In our tests it moved some heavy elements' by next to nothing, and Bi's in Bi₂Se₃ by over half.", "The gradients are those of the magnetic state, whose order, uneven filling of the orbitals or slight distortion can give a site a gradient or an asymmetry that the structure's symmetry forbids. Where it makes a site's atoms differ, the largest is given. An NQR line leaves out the hyperfine field of that order, which would split it.", "The remaining notes are on the crystal's structure and ground state.", "r²SCAN leaves the 4f electron of trivalent Ce at the Fermi level, which can make an insulator a metal. A partly filled 4f shell has several states in r²SCAN, and a calculation can end in one that is up to 0.1 eV per atom above the lowest.", "r²SCAN+rVV10 can give a metal moments that are too large, or that the real one lacks, and can choose the wrong order."], "caution": "Some of these results are doubtful; see the notes after them.", "structure": {"cell": {"a": 3.996, "b": 4.022, "c": 12.849, "beta": 96.7}, "sites": [["Ce", "2e", 0.2114, 0.25, 0.4029], ["Sb", "2e", 0.3085, 0.25, 0.8827], ["O", "2e", 0.7489, 0.25, 0.5005], ["S", "2e", 0.0917, 0.25, 0.1306], ["S", "2e", 0.3254, 0.25, 0.6948]], "relaxed_in": "r²SCAN+rVV10", "starting_structure": "a calculated one, made by putting other elements into a structure from the Materials Project or the Crystallography Open Database and relaxing it with the learned potential PET-OMat"}, "values": {"sites": {"Ce": {"Vzz_1e21_V_per_m2": null}, "Sb": {"Vzz_1e21_V_per_m2": -23.1, "asymmetry": 0.37, "Vzz_axis": "at 41° to its shortest bond (to S)", "isotope": "121Sb", "quadrupole_coupling_size_MHz": 303, "highest_NQR_line_MHz": 88.7}, "O": {"Vzz_1e21_V_per_m2": 0.55, "asymmetry": 0.57, "isotope": "17O", "quadrupole_coupling_size_MHz": 0.338, "highest_NQR_line_MHz": 0.096}, "S1": {"Vzz_1e21_V_per_m2": -14.3, "asymmetry": 0.55, "isotope": "33S", "quadrupole_coupling_size_MHz": 24.0, "highest_NQR_line_MHz": 12.6}, "S2": {"Vzz_1e21_V_per_m2": 12.1, "asymmetry": 0.02, "isotope": "33S", "quadrupole_coupling_size_MHz": 20.2, "highest_NQR_line_MHz": 10.1}}}, "ground_state": {"method": "r²SCAN+rVV10", "program": "dft", "energy_above_hull_meV_per_atom": 0, "magnetic_order": "ferromagnetic", "kind_of_order_is_decided_in_this_method": false}, "notes_on_the_results": {"notes": ["In 10²¹ V/m², Vzz comes out as +8.86 (asymmetry 0.11) at Ce. That isn't given as a value, since the f shell may be partly filled, and this calculation can't be relied on for which of its orbitals are filled.", "By Löwdin's projections, Sb's p orbital along the axis of Vzz holds 0.97 electrons, and the two across it 0.77 each on average. These counts move charge from anions to cations, so they compare only between sites with like neighbours, and to about 0.03 electron. In our tests such counts followed large changes of a gradient, but not always those of about 10%.", "At O, S1 and S2, a coarser mesh of k-points may change the gradient by up to a quarter, or by 0.04 × 10²¹ V/m² where it is small.", "The remaining notes are on the crystal's structure and ground state.", "The crystal's relaxation began in space group P4/nmm with 10 atoms in the primitive cell, and didn't keep that symmetry.", "The magnetic order is undecided, since the lowest states are too close to rank with confidence."]}, "run_times": {"this_property": ["r²SCAN+rVV10 single point with electric field gradients, 2 runs (20 atoms, spin-polarised): 6.6 min (240 k-points) and 12 min (448 k-points) on 16 vCPUs (Intel Xeon).", "r²SCAN+rVV10 single point (20 atoms, 240 k-points, spin-polarised): 7.1 min on 16 vCPUs (Intel Xeon).", "Together these used 6.7 vCPU-hours."]}}